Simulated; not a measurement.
{"formula": "NaTiF4", "space_group": "Pbcn", "property": "lattice thermal conductivity", "of": {"temperature_K": 300}, "method": {"name": "the phonons' Boltzmann equation with three-phonon, four-phonon and isotope scattering but none by spins, and wave-like tunnelling between branches, on forces from r²SCAN+U", "program": "The DFT code, phono3py 4.13 and FourPhonon 1.3, with our own scripts for the force constants", "known_error": "In our test of r²SCAN near 300 K on 7 crystals with such strongly damped phonons, it was typically a factor of 1.4 from the measured value, and mostly too low. None of those was a metal or a magnet, or held hydrogen."}, "notes": ["The conductivity is a mean over directions, for the perfect lattice as it is at 0 K, whether or not that survives to this temperature.", "The force constants were fitted to the forces in 58 randomly displaced supercells, with Born charges found by perturbation theory with PBEsol+U, on the crystal as relaxed in that, with a U of 4 eV on Ti.", "The forces are those of the antiferromagnetic state that was calculated, at 0 K. Heat that the spins carry is left out, and so is their scattering of phonons. That scattering would lower the lattice's part, above all where the spins are disordered. In our test at 300 K, MnF₂, MnO and MnTe, and NiO and Fe₂O₃ with a U, came out at 0.7 to 1.4 times their measured conductivities, but Cr₂O₃ at 3.4 times.", "The strongest bonds set the cubic forces' share, which says little of a loosely held atom.", "The carriers' medians are weighted by the heat that each mode carries, and that of the free path needn't be the product of the other two. These medians follow whichever modes still carry the heat, so more scattering can raise them.", "The carriers' speed along a direction is only its part that way, and the figures that name no direction are of the mean.", "Branches are counted from the lowest at each wavevector.", "The phonons' mesh has 315 wavevectors, and a listed mode's share of the heat is that of all its equivalent wavevectors together. The modes nearest Γ also stand for the longer waves that the mesh misses, so their shares, and those of the lowest frequencies, depend on the mesh.", "Tunnelling between branches is in the conductivity, and is left out of the shares of the heat and of the medians.", "An element's sites are numbered in the order in which the structure lists them.", "The heat capacity and the diffusivity too are the vibrations' alone.", "Wavevectors q are in the reciprocal axes of the conventional cell.", "The remaining notes are on the crystal's structure and ground state.", "In our tests on five chlorides and bromides, the gap in r²SCAN with a U was up to 1.5 eV too narrow. We have tested no fluoride, whose gap may be several eV too narrow.", "r²SCAN+U can choose the wrong magnetic order, or give one to a crystal that really has none.", "A U can give moments to a compound with one d electron that really has none, as it does the metal SrVO₃, and VO₂, whose ions really pair."], "caution": "Some of these results are doubtful; see the notes after them.", "structure": {"cell": {"a": 4.961, "b": 5.801, "c": 11.009}, "sites": [["Na", "4a", 0, 0, 0], ["Ti", "4c", 0, 0.3334, 0.25], ["F", "8d", 0.1794, 0.3097, 0.0991], ["F", "8d", 0.2447, 0.0757, 0.3159]], "relaxed_in": "r²SCAN+U (U = 1.4 eV on Ti)", "starting_structure": "a measured one from the Crystallography Open Database"}, "values": {"conductivity_W_per_m_K": 2.3, "conductivity_by_axis_W_per_m_K": {"a": 2.5, "b": 3.1, "c": 1.5}, "isotopically_pure_conductivity_W_per_m_K": 2.4, "conductivity_in_100_nm_grains_W_per_m_K": 2.1, "conductivity_by_axis_within_one_100_nm_grain_W_per_m_K": {"a": 2.2, "b": 2.7, "c": 1.4}, "frequency_below_which_heat_is_carried_in_100_nm_grains_cm-1": {"50%": 70, "90%": 368}, "percent_of_heat_by_the_lowest_three_branches_in_100_nm_grains": 51, "lattice_thermal_diffusivity_mm2_per_s": 0.88, "isochoric_heat_capacity_MJ_per_m3_K": 2.66, "heat_carriers": {"median_free_path_nm": 6.7, "median_speed_km_per_s": 2.7, "median_lifetime_ps": 2.9, "percent_of_heat_capacity_that_carries_half_the_heat": 1.4}, "heat_carriers_along_the_best_direction": {"median_speed_km_per_s": 2.4, "median_lifetime_ps": 2.7, "percent_of_heat_capacity_that_carries_half_the_heat": 0.86}, "heat_carriers_along_the_worst_direction": {"median_speed_km_per_s": 1.6, "median_lifetime_ps": 3.1, "percent_of_heat_capacity_that_carries_half_the_heat": 0.61}, "frequency_below_which_heat_is_carried_cm-1": {"50%": 63, "90%": 359}, "percent_of_heat_by_frequency_cm-1": {"0 to 50": 38, "50 to 100": 33, "100 to 150": 6, "150 to 200": 4, "200 to 250": 3, "250 to 300": 2, "300 to 350": 3, "350 to 400": 6, "400 to 450": 0, "over 450": 5}, "percent_of_heat_by_branch": {"1": 24, "2": 22, "3": 12, "4": 5, "5": 3, "6": 2, "7 to 72": 32}, "modes_that_carry_the_most_heat": [{"branch": 2, "at": "q = (1/9, 0, 0)", "equivalent_wavevectors": 2, "frequency_cm-1": 30, "speed_km_per_s": 4.0, "lifetime_ps": 19, "percent_of_heat": 2.7}, {"branch": 1, "at": "q = (1/9, 0, 1/5)", "equivalent_wavevectors": 4, "frequency_cm-1": 23, "speed_km_per_s": 2.4, "lifetime_ps": 31, "percent_of_heat": 2.7}, {"branch": 2, "at": "q = (0, 1/7, 0)", "equivalent_wavevectors": 2, "frequency_cm-1": 33, "speed_km_per_s": 3.9, "lifetime_ps": 16, "percent_of_heat": 2.6}, {"branch": 1, "at": "q = (1/9, 1/7, 0)", "equivalent_wavevectors": 4, "frequency_cm-1": 24, "speed_km_per_s": 2.7, "lifetime_ps": 20, "percent_of_heat": 2.2}, {"branch": 3, "at": "q = (0, 1/7, 0)", "equivalent_wavevectors": 2, "frequency_cm-1": 43, "speed_km_per_s": 5.1, "lifetime_ps": 8.3, "percent_of_heat": 2.1}, {"branch": 1, "at": "q = (1/9, 1/7, 1/5)", "equivalent_wavevectors": 8, "frequency_cm-1": 28, "speed_km_per_s": 3.0, "lifetime_ps": 9.0, "percent_of_heat": 2.1}, {"branch": 1, "at": "q = (0, 1/7, 1/5)", "equivalent_wavevectors": 4, "frequency_cm-1": 28, "speed_km_per_s": 2.7, "lifetime_ps": 16, "percent_of_heat": 1.9}, {"branch": 2, "at": "q = (0, 1/7, 1/5)", "equivalent_wavevectors": 4, "frequency_cm-1": 38, "speed_km_per_s": 3.7, "lifetime_ps": 8.3, "percent_of_heat": 1.8}], "heat_capacity_weighted_anharmonic_linewidth_percent_of_frequency": 4.7, "cubic_forces_at_classical_thermal_displacements_percent_of_harmonic": 22, "four_phonon_percent_of_heat_carrying_phonons_scattering": 13, "tunnelling_percent_of_conductivity": 24}, "ground_state": {"method": "r²SCAN+U", "program": "dft", "energy_above_hull_meV_per_atom": 0, "magnetic_order": "antiferromagnetic"}, "notes_on_the_results": {"notes": ["The conductivity would be 13% higher without four-phonon scattering, and 1% lower in the relaxation-time approximation.", "Our own correction for the longest sound waves, which phono3py's mesh samples poorly, gives 9% of the conductivity.", "The grains' walls are taken to scatter every phonon. The conductivity in grains includes 0.57 W/(m K) of tunnelling, which was calculated again with the walls' scattering added to the modes' widths. The values by axis within one grain include tunnelling.", "Tunnelling isn't calculated again for the mean values without four-phonon scattering and with one isotope of each element, but is held at 0.56 W/(m K).", "By the fitted force constants, the lowest optical mode at Γ is 47 cm⁻¹, with 71% of its kinetic energy on F (52% on F2 and 19% on F1) and 29% on Na; and the lowest mode of the waves that double the cell, at q = (0, 0, 1/2), is 33 cm⁻¹, moving the atoms mostly along b, with 55% of its kinetic energy on F (31% on F2 and 25% on F1), 30% on Ti and 15% on Na. Under 40 cm⁻¹ the fit can be off by tens of cm⁻¹, and can hide a weak instability. A mode can be low because its atoms are heavy, so these shares needn't show which atom is held most loosely.", "At 300 K its phonons are strongly damped. Heat then also shifts their frequencies, which is left out, and can change the value by a third or more.", "A separate calculation of its harmonic spectrum, by frozen waves, found no imaginary mode at its own wavevectors."]}, "run_times": {"this_property": ["Drawing of randomly displaced supercells: 2 s on 4 vCPUs (AMD EPYC).", "r²SCAN+U single point, 62 runs (spin-polarised): from 21 s (72 atoms, 4 k-points) to 2.5 min (120 atoms, 6 k-points) on 16 vCPUs, summing to 53 min.", "PBEsol+U single point, 5 runs (24 atoms, spin-polarised): from 11 s (18 k-points, light settings) to 64 s (120 k-points) on 4 vCPUs, summing to 2.6 min.", "PBEsol+U search for the lowest filling of the orbitals, 2 runs (24 atoms, 8 k-points, spin-polarised, light settings): 16 s to 2.2 min each on 4 vCPUs (Intel Xeon).", "PBEsol+U relaxation (24 atoms, 36 k-points, spin-polarised, 6 steps): 50 s on 4 vCPUs (Intel Xeon 6975P-C).", "PBEsol+U single point with band energies (24 atoms, 120 k-points, bands at 71 k-points, spin-polarised): 4 s on one H100 GPU.", "PBEsol+U single point with band energies (24 atoms, 120 k-points, bands at 16 k-points, spin-polarised): 74 s on 4 vCPUs (Intel Xeon Platinum 8259CL).", "PBEsol+U DFPT permittivity and Born charges with their ground state (24 atoms, 36 k-points, further k-points of its own for the field's response, spin-polarised): 50 s on 16 vCPUs (AMD EPYC).", "phono3py and FourPhonon, phonon Boltzmann transport with three-phonon scattering and randomly sampled four-phonon processes, after a fit of force constants to given forces (24 atoms, 315 three-phonon q-points): 7.3 min on 16 vCPUs (AMD EPYC).", "Together these used 17 vCPU-hours and 4 s of an H100."]}}